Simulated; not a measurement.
{"formula": "NaIn4I5", "space_group": "I4/m", "property": "spin–orbit splittings at the band edges", "method": {"name": "r²SCAN with spin–orbit coupling", "program": "dft", "known_error": "In our tests on 11 semiconductors with no atom heavier than tellurium, r²SCAN's split-off energies were typically 5% under the measured ones (in Carrier and Wei, arXiv:cond-mat/0403409), while its gaps are usually too narrow, and its spin splittings have had only one test against measurement (Sakano et al., arXiv:1205.3005)."}, "notes": ["The bands, and so the gap, were made self-consistent with spin–orbit coupling, with no atom moved.", "The crystal has an inversion, which with time reversal keeps every level twofold, so no band's spins are split.", "Coordinates of k are in the reciprocal axes of the conventional cell.", "The remaining notes are on the crystal's structure and ground state.", "The gap of a halide in r²SCAN+rVV10 is typically 25 to 35% too narrow, by our tests."], "structure": {"cell": {"a": 10.74, "c": 6.798}, "sites": [["Na", "2a", 0, 0, 0], ["In", "8h", 0.1961, 0.4045, 0], ["I", "2b", 0, 0, 0.5], ["I", "8h", 0.1045, 0.7242, 0]], "relaxed_in": "r²SCAN+rVV10", "starting_structure": "a calculated one from the Alexandria database"}, "values": {"r²SCAN_gap_without_the_coupling_eV": 1.83, "r²SCAN_gap_with_the_coupling_eV": 1.77, "valence_top_at": "zone-boundary point k = (0.5, 0, 0.5)", "conduction_bottom_at": "zone-boundary point k = (0.5, 0, 0.5)", "valence_spin_splitting_meV": 0, "valence_spin_splitting_coefficient_α_eV_Å": 0, "conduction_spin_splitting_meV": 0, "conduction_spin_splitting_coefficient_α_eV_Å": 0}, "ground_state": {"method": "r²SCAN+rVV10", "program": "dft", "energy_above_hull_meV_per_atom": 55, "magnetic_order": "none"}, "notes_on_the_results": {"notes": ["Without the coupling, neither edge is a threefold level that lies clear of the other bands, so no split-off energy is given."]}, "run_times": {"this_property": ["r²SCAN single point, 2 runs (10 atoms): 8 s (32 k-points) and 15 s (96 k-points) on 4 vCPUs (Intel Xeon).", "r²SCAN single point with band energies, 2 runs (10 atoms, 32 k-points): 22 s (bands at 37 k-points) and 23 s (bands at 38 k-points) on 4 vCPUs (Intel Xeon).", "r²SCAN+SOC single point with band energies (10 atoms, 32 k-points, with a search for the band edges over many further k-points): 15 s on 16 vCPUs (Intel Xeon).", "Together these used 8.5 vCPU-minutes."]}}